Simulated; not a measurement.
{"formula": "Eu5(BO3)3F", "space_group": "Pnma", "property": "refractive index and optical absorption", "method": {"name": "r²SCAN by independent particles, moved to HSE06's gap, without excitons, local fields, phonons or spin–orbit coupling", "program": "dft", "known_error": "We have no test on magnets, and in our tests on 54 other crystals with direct gaps over 1.2 eV, it missed the refractive index measured below the gap by 3% on average."}, "notes": ["The onsets share the error of HSE06's gap. In our tests on three rock-salt chalcogenides of divalent europium, HSE06's gap was 1 to 1.5 eV narrower than the measured one, and we have no test on its other compounds.", "The remaining notes are on the crystal's structure and ground state.", "r²SCAN can make the volume of a compound of divalent Eu 5% too small.", "r²SCAN puts europium's filled 4f states too high, so the real gap may be much wider than r²SCAN's.", "r²SCAN can choose the wrong magnetic order, or give one to a crystal that really has none."], "caution": "Some of these results are doubtful; see the notes after them.", "structure": {"cell": {"a": 7.169, "b": 14.008, "c": 9.789}, "sites": [["Eu", "4c", 0.2153, 0.25, 0.0203], ["Eu", "8d", 0.028, 0.6125, 0.2537], ["Eu", "8d", 0.2526, 0.12, 0.3734], ["B", "4c", 0.2198, 0.25, 0.6113], ["B", "8d", 0.1996, 0.0387, 0.0605], ["O", "4c", 0.0566, 0.25, 0.5381], ["O", "4c", 0.2176, 0.25, 0.7532], ["O", "4c", 0.3881, 0.25, 0.5445], ["O", "8d", 0.094, 0.0919, 0.1509], ["O", "8d", 0.22, 0.0456, 0.6034], ["O", "8d", 0.2208, 0.0677, 0.9261], ["F", "4c", 0.3783, 0.25, 0.2358]], "relaxed_in": "r²SCAN", "starting_structure": "a calculated one from the Materials Project"}, "values": {"refractive_index_at_long_wavelengths": 1.92, "electronic_permittivity": 3.69, "refractive_index_at_589_nm": 2.03, "refractive_index_at_589_nm_by_polarisation": {"along a": 2.07, "along b": 2.03, "along c": 2.01}, "birefringence_at_long_wavelengths": 0.026, "birefringence_at_589_nm": 0.065, "abbe_number": null, "onset_of_direct_absorption_at_1_per_μm_eV": 2.46, "onset_above_band_gap_eV": 0.22, "onset_of_direct_absorption_at_10_per_μm_eV": 3.12, "direct_absorption_at_589_nm_per_μm": 0, "efficiency_of_an_ideal_solar_cell_0.5_μm_thick_by_direct_absorption_percent": 12.0}, "ground_state": {"method": "r²SCAN", "program": "dft", "energy_above_hull_meV_per_atom": 16, "magnetic_order": "ferromagnetic"}, "notes_on_the_results": {"notes": ["Every transition is moved up by 1.90 eV, which makes the least direct gap 2.25 eV, as in HSE06. That is also its band gap.", "The transition across r²SCAN's least direct gap, at Γ, is forbidden or nearly so: its Kane energy 2|p|²/m is under 0.01 eV. No transition at that point up to 3.0 eV higher has a mean Kane energy of 1 eV.", "Some polarisation reaches 1 per μm at 2.36 eV, and at 2.70 eV all of them do, a spread of 0.34 eV. By axis, it is first reached at 2.36 eV along a, 2.57 eV along b and 2.70 eV along c.", "Up to 9 eV, the mean ε₂, smoothed by 0.1 eV, has peaks of 3.0 at 3.3 eV and 1.8 at 4.2 eV.", "The mean index rises by 0.1355 from 656 to 486 nm, for an Abbe number of 7.6, which doesn't count, since the crystal absorbs at or near those wavelengths.", "Sunlight (AM1.5G) offers 9.8 mA/cm² above the band gap of 2.25 eV, of which a film 500 nm thick on a mirror, with no reflection at its front, absorbs 6.7. With only the radiative loss of a perfect absorber with that gap, a film's efficiency would be 12.0%. That is as uncertain as the absorption near the edge.", "The shift exceeds the gap that it corrects, so the strength of the absorption near the edge is uncertain. Where that absorption is strong, the index is uncertain too, even at long wavelengths. In a magnet one shift for all transitions is crude, and those within an ion's own shell, which colour many such crystals, are missing. r²SCAN misplaces the f levels of Eu, so the transitions from or to them are unreliable.", "The remaining notes are on the crystal's structure and ground state.", "Going by its formulas, the lowest mixture of competing phases holds more trivalent Eu than the crystal does. r²SCAN binds that ion too weakly, and so puts the crystal too low against that mixture."]}, "run_times": {"this_property": ["HSE06 single point with band energies (72 atoms, 4 k-points, bands at 6 k-points, spin-polarised): 3.4 min on 32 vCPUs (Intel Xeon).", "r²SCAN single point with independent-particle optics (72 atoms, 54 k-points, 831 bands, k·p interpolation between the k-points, spin-polarised): 22 min on 16 vCPUs (Intel Xeon).", "r²SCAN single point with independent-particle optics (72 atoms, 54 k-points, 1 k-point for the optics, 322 empty bands, spin-polarised): 12 min on 16 vCPUs (Intel Xeon).", "Together these used 11 vCPU-hours."]}}